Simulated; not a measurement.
{"formula": "ScRuGa2", "space_group": "P2_1/m", "property": "orbital make-up of the electronic states", "method": {"name": "r²SCAN, with Löwdin's projections of the states", "program": "our DFT code", "known_error": "In our tests on 61 crystals, our DFT code and VASP agreed within 0.05 eV on a centre and 1 point on a share nine times in ten, but another choice of orbitals often changes a share by 10 to 60% of itself, and typically moves a centre by 0.1 eV, or by 0.3 for an early metal's d and 0.7 for a metal's p."}, "notes": ["Our DFT code projects the states on free atoms' orbitals, made orthogonal by Löwdin's method, and our own script averages over energy, so counts and shares are approximate.", "A shell's centre is the mean energy of the middle 80% of its filled states, over all its element's atoms, and its marks are the means around their 10% and 90% points. Its count includes its share of the bonds, so a formally empty shell has one too.", "Energies are from the Fermi level, and states are counted down to −12 eV, or −17 for Sc 3d, Ga 4s and Ga 4p. A shell may have gaps between its marks, so its centre is a mean and needn't be a level. Weight in a distant band can pull a mark far out, and the centre too.", "Densities of states are of both spins, and are converged to about 5%, except beside narrow peaks and in dips. Those at the Fermi level are averaged over about 0.1 eV, so beside a steep edge they take in its tail.", "The rest of the states lies in shells that aren't named, such as most elements' outer s, or in no orbital, as between the atoms. Most metals' empty p shells aren't projected on, so their neighbours' counts and shares take in part of that weight.", "The d shell of Sc is wide enough to take in part of the neighbours' states, so its weight in the filled states and at the Fermi level can be too high."], "values": {"filled_shells": {"Sc 3d": {"electrons_per_atom": 1.8, "centre_eV": -2.11, "lower_mark_eV": -5.6, "upper_mark_eV": -0.4}, "Ru 4d": {"electrons_per_atom": 7.5, "centre_eV": -2.26, "lower_mark_eV": -4.2, "upper_mark_eV": -0.9}, "Ga 4s": {"electrons_per_atom": 1.1, "centre_eV": -6.97, "lower_mark_eV": -9.4, "upper_mark_eV": -2.8}, "Ga 4p": {"electrons_per_atom": 2.3, "centre_eV": -3.28, "lower_mark_eV": -7.5, "upper_mark_eV": -0.7}}, "states_at_the_fermi_level_per_eV_per_atom": 0.42, "mean_states_per_eV_per_atom_in_ranges_from_the_fermi_level": {"−1.5 to 0 eV": 0.64, "−0.3 to 0 eV": 0.5, "0 to 0.3 eV": 0.35, "0 to 1.5 eV": 0.46}, "shares_at_the_fermi_level_percent": {"Ru 4d": 37, "Ga 4p": 29, "Sc 3d": 25, "Ga 4s": 4, "the rest": 5}, "states_at_the_fermi_level_per_eV_per_atom_of_its_element": {"Sc 3d": 0.42, "Ru 4d": 0.62, "Ga 4s": 0.032, "Ga 4p": 0.24}}, "structure": {"cell": {"a": 4.375, "b": 6.071, "c": 5.165, "beta": 107.34}, "sites": [["Sc", "2e", 0.0541, 0.25, 0.1491], ["Ru", "2e", 0.8761, 0.25, 0.6028], ["Ga", "4f", 0.4149, 0.0451, 0.7318]], "relaxed_in": "r²SCAN", "starting_structure": "a calculated one from the Alexandria database"}, "ground_state": {"method": "r²SCAN", "program": "our DFT code", "energy_above_hull_meV_per_atom": 24, "magnetic_order": "none"}, "notes_on_the_results": {"notes": ["Within 1.5 eV of the Fermi level the density of states, per eV and atom and averaged over about 0.1 eV, is highest (1.13) at the lower end of that range. Within 1.5 eV of the Fermi level it is lowest (0.33) at +0.25 eV."]}, "run_times": {"this_property": ["Our DFT code, r²SCAN single point with density of states (8 atoms, 378 k-points, 2,288-point k-mesh for the density of states): 26 s on 16 vCPUs (AMD EPYC)."]}}